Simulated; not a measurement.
{"formula": "RhPd14Zn", "space_group": "Amm2", "property": "magnetic ground state among collinear orders", "method": {"name": "r²SCAN", "program": "dft", "known_error": "On metals with no moment on V to Ni or in an f shell in our tests, it told rightly whether a magnet has a net moment or is an antiferromagnet in 4 of 7, gave moments to 7 of 18 that have no magnetic order, and made weak magnets' moments several times too large. Its competing phases and elements may have used any of our builds. Put on one zero, their energies agreed within 0.13 meV per atom in nine of ten, but about one magnetic run in fifty ended in another state."}, "notes": ["The moments are spins alone, and a site's is that within a sphere whose radius is about 0.4 of its atom's shortest bond.", "A label such as Pd1 counts that element's sites, in the structure's order.", "r²SCAN can give a metal moments that are too large, or that the real one lacks, and can choose the wrong order."], "caution": "Some of these results are doubtful; see the notes after them.", "values": {"magnetic_order": "ferromagnetic", "kind_of_order_is_decided_in_this_method": true, "net_moment_μB_per_formula_unit": 6.03, "magnetisation_T": 0.3, "site_moments_μB": {"Rh": 1.15, "Pd1": 0.37, "Pd2": 0.37, "Pd3": 0.34, "Pd4": 0.37, "Pd5": 0.35, "Pd6": 0.42, "Pd7": 0.37}, "spin_polarisation_at_fermi_level_percent": -58, "list_of_orders": [{"order": "parallel spins", "energy_meV_per_magnetic_atom": 0}, {"order": "spins opposed in half of the Pd6–Rh pairs at 4.79 Å and none of the Rh–Rh pairs at 5.51 Å (0.2 μB on Pd)", "energy_meV_per_magnetic_atom": 103}, {"order": "another order (no moment on Pd)", "energy_meV_per_magnetic_atom": 113}]}, "structure": {"cell": {"a": 9.031, "b": 5.507, "c": 9.537}, "sites": [["Rh", "2a", 0, 0, 0], ["Pd", "2b", 0.5, 0, 0.1664], ["Pd", "2b", 0.5, 0, 0.6667], ["Pd", "4c", 0.2478, 0, 0.3354], ["Pd", "4c", 0.2487, 0, 0.835], ["Pd", "4d", 0, 0.2493, 0.753], ["Pd", "4e", 0.5, 0.2494, 0.4169], ["Pd", "8f", 0.2439, 0.2492, 0.583], ["Zn", "2a", 0, 0, 0.501]], "relaxed_in": "r²SCAN", "starting_structure": "a calculated one from the Alexandria database"}, "ground_state": {"method": "r²SCAN", "program": "dft", "energy_above_hull_meV_per_atom": 35}, "notes_on_the_results": {"notes": ["By their coarse meshes of k-points, the list's energies can be several meV off.", "The polarisation is averaged over about 0.1 eV, and is negative since it favours the minority spin.", "This is the lowest state found from 13 collinear starts. The list's distances and energies, per Rh, are from rougher runs with fewer k-points, on the structure relaxed from parallel spins. With the two compared states relaxed and with the full k-points, the best other state lies 109 meV per Rh higher. Most of the moment lies outside the spheres of the atoms that count as magnetic, so these energies aren't couplings between those atoms' spins. The list leaves out further states, from +129 up.", "The ground state leaves out spin–orbit coupling, which is strong on Rh, and can change or remove the moments, and with them the order and any gap."]}}